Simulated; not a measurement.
{"formula": "NaNbCl6", "space_group": "P2_1/c", "property": "one free layer's structure and bands, and the energy to peel it off the crystal", "method": {"name": "r²SCAN+rVV10, with HSE06 for the gap that is marked so", "program": "dft", "known_error": "In our tests its exfoliation energies lay within the wide scatter of measurements for three crystals and 35% under the one measurement for a fourth, the gaps of 11 monolayers were on average a fifth narrower than tunnelling spectra give on a substrate (which itself narrows them), and the ionisation energies of three dichalcogenides were within 0.15 eV of the usual values on a substrate, so that with the narrow gaps their affinities came out 0.4 to 0.6 eV too large, while wide-gap BN's ionisation energy was 1.5 eV too small. Those tests were all without HSE06."}, "notes": ["The layer's values leave out spin–orbit coupling.", "The shortest contact between the crystal's layers is Cl–Cl.", "The layer was relaxed with about 14 Å of vacuum between its images, keeping its symmetry, and wasn't tested for distortions or unstable vibrations. Its cell is converged to about 0.3% by its stress, with any steps made between relaxations in fixed cells.", "The space group and the ground state are the bulk crystal's, as are the sizes of the errors in the later notes, though their warnings about the method hold for the layer too.", "The remaining notes are on the crystal's structure and ground state.", "The gap of a halide in r²SCAN+rVV10 is typically 25 to 35% too narrow, by our tests."], "caution": "Some of these results are doubtful; see the notes after them.", "structure": {"free_layer": {"layer_group_in_its_standard_setting": "p2_111", "cell": {"a": 6.357, "b": 6.772, "gamma": 90.0}, "columns": ["element", "x", "y", "height_Å"], "atoms": [["Na", 0.2964, 0.544, -0.093], ["Na", 0.7036, 0.044, 0.093], ["Nb", 0.7731, 0.6391, -2.556], ["Nb", 0.2269, 0.1391, 2.556], ["Cl", 0.6359, 0.5998, -4.647], ["Cl", 0.9346, 0.9365, -2.995], ["Cl", 0.0729, 0.4554, -2.935], ["Cl", 0.4636, 0.8221, -1.829], ["Cl", 0.59, 0.3443, -1.804], ["Cl", 0.883, 0.671, -0.186], ["Cl", 0.117, 0.171, 0.186], ["Cl", 0.41, 0.8442, 1.804], ["Cl", 0.5364, 0.3221, 1.829], ["Cl", 0.9271, 0.9554, 2.935], ["Cl", 0.0654, 0.4365, 2.995], ["Cl", 0.3641, 0.0998, 4.647]], "relaxed_in": "r²SCAN+rVV10"}, "bulk_crystal": {"cell": {"a": 6.308, "b": 6.79, "c": 18.73, "beta": 91.15}, "sites": [["Na", "4e", 0.2033, 0.1878, 0.2527], ["Nb", "4e", 0.2592, 0.7145, 0.6129], ["Cl", "4e", 0.0506, 0.0345, 0.8461], ["Cl", "4e", 0.0816, 0.0097, 0.654], ["Cl", "4e", 0.1056, 0.7472, 0.0028], ["Cl", "4e", 0.3835, 0.6826, 0.7391], ["Cl", "4e", 0.4146, 0.0852, 0.0889], ["Cl", "4e", 0.4409, 0.1052, 0.4107]], "relaxed_in": "r²SCAN+rVV10", "starting_structure": "a measured one from the Crystallography Open Database"}}, "values": {"exfoliation_energy_meV_per_Å2": 14.5, "exfoliation_energy_meV_per_atom": 39, "layer_band_gap_eV": 2.61, "layer_gap_is_direct": true, "layer_valence_top_at": "Γ", "layer_conduction_bottom_at": "Γ", "layer_band_gap_hse06_eV": 3.46, "layer_ionisation_energy_eV": 7.99, "layer_electron_affinity_eV": 5.38, "layer_magnetic_order": "none", "layer_thickness_between_outermost_nuclei_Å": 9.29, "layer_strain_when_freed_percent": {"least": -0.3, "greatest": 0.8}, "layer_spacing_in_the_crystal_Å": 9.36, "shortest_contact_between_layers_Å": 3.53}, "ground_state": {"method": "r²SCAN+rVV10", "program": "dft", "energy_above_hull_meV_per_atom": 0, "magnetic_order": "none"}, "notes_on_the_results": {"notes": ["Where the edges lie is less sure than the gap, since other valleys may come close.", "In HSE06, by the DFT code, at the same positions and without spin–orbit coupling, the layer's gap is 3.46 eV, direct or nearly so. The crystal's gap in HSE06 is 3.39 eV."]}, "run_times": {"this_property": ["r²SCAN+rVV10 single point, 7 runs (32 atoms, 32 k-points): 14 to 26 s each on 16 vCPUs (AMD EPYC), summing to 2.1 min.", "r²SCAN+rVV10 single point, 2 runs (16 atoms, 16 k-points, cell with vacuum): 18 to 22 s each on 4 vCPUs (AMD EPYC).", "r²SCAN+rVV10 relaxation in a fixed cell, 4 runs (16 atoms, 16 k-points, cell with vacuum): from 12 s (6 steps) to 17 s (5 steps) on 16 vCPUs (AMD EPYC), summing to 58 s.", "r²SCAN+rVV10 single point with band energies, 2 runs (16 atoms, 16 k-points, cell with vacuum): 11 s (bands at 10 k-points) and 22 s (bands at 38 k-points) on 16 vCPUs (AMD EPYC).", "HSE06 single point with band energies, 2 runs: 15 s (16 atoms, 9 k-points, bands at 3 k-points, cell with vacuum) and 36 s (32 atoms, 12 k-points, bands at 2 k-points) on 32 vCPUs (AMD EPYC).", "Together these used 88 vCPU-minutes."]}}